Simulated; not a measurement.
{"formula": "C18H26Lu2N2O20", "space_group": "P-1", "property": "effective masses", "method": {"name": "r²SCAN+rVV10 without spin–orbit coupling or phonons, as the bare bands' conductivity masses, averaged over each edge's carriers at 300 K", "program": "The DFT code and BoltzTraP2 26.3.1"}, "notes": ["A carrier's mass is the harmonic mean over directions.", "The distance to the next band is the least at one k-point, among the states within 0.1 eV of the edge.", "A density-of-states mass gives the effective density of states at 300 K, and can lie under the conductivity mass where a band isn't parabolic.", "r²SCAN puts lutetium's filled 4f level too high, so it may form the valence top here or mix into it, where a real crystal's doesn't.", "Values are capped at 50 mₑ. A heavier mass is only rough, and the interpolation's noise can make it far too light.", "Coordinates of k are in the reciprocal axes of the conventional cell.", "The remaining notes are on the crystal's structure and ground state.", "The gap in r²SCAN+rVV10 is typically 20 to 30% too narrow, by our tests."], "caution": "Some of these results are doubtful; see the notes after them.", "structure": {"cell": {"a": 5.252, "b": 8.596, "c": 15.175, "alpha": 107.32, "beta": 90.91, "gamma": 95.08}, "sites": [["N", "2i", 0.153, 0.1427, 0.3903], ["H", "2i", 0.0529, 0.0192, 0.644], ["H", "2i", 0.0363, 0.9032, 0.8976], ["H", "2i", 0.0867, 0.2216, 0.2767], ["H", "2i", 0.3197, 0.1422, 0.6529], ["H", "2i", 0.1361, 0.7429, 0.9036], ["H", "2i", 0.2832, 0.8752, 0.1552], ["H", "2i", 0.2598, 0.9545, 0.0273], ["H", "2i", 0.2078, 0.5811, 0.5672], ["H", "2i", 0.2441, 0.0847, 0.5083], ["H", "2i", 0.4867, 0.7617, 0.1736], ["H", "2i", 0.3439, 0.6485, 0.0311], ["H", "2i", 0.4569, 0.069, 0.1024], ["H", "2i", 0.4317, 0.3825, 0.0564], ["Lu", "2i", 0.0584, 0.6474, 0.2578], ["C", "2i", 0.2199, 0.2303, 0.3338], ["C", "2i", 0.2264, 0.4662, 0.9067], ["C", "2i", 0.306, 0.7238, 0.4312], ["C", "2i", 0.3078, 0.1556, 0.4631], ["C", "2i", 0.3865, 0.6596, 0.5791], ["C", "2i", 0.4501, 0.3292, 0.3458], ["C", "2i", 0.431, 0.555, 0.9787], ["C", "2i", 0.4616, 0.7453, 0.5176], ["C", "2i", 0.5143, 0.4289, 0.2824], ["O", "2i", 0.0406, 0.5419, 0.8924], ["O", "2i", 0.1017, 0.6312, 0.4144], ["O", "2i", 0.1408, 0.1335, 0.6707], ["O", "2i", 0.1926, 0.8589, 0.9107], ["O", "2i", 0.2846, 1.0124, 0.0942], ["O", "2i", 0.2406, 0.3211, 0.8555], ["O", "2i", 0.3144, 0.7971, 0.1896], ["O", "2i", 0.3344, 0.4614, 0.2368], ["O", "2i", 0.2552, 0.5233, 0.7206], ["O", "2i", 0.3856, 0.7946, 0.3725]], "relaxed_in": "r²SCAN+rVV10", "starting_structure": "a measured one from the Crystallography Open Database"}, "values": {"electron_mass_mₑ": 6.2, "electron_masses_by_direction_mₑ": {"along [1−10]": 3.1, "at 26° from [110]": 6.0, "normal to the ab plane": "over 50"}, "electron_mass_within_layers_mₑ": 8.2, "electron_density_of_states_mass_mₑ": 5.0, "effective_density_of_conduction_states_at_300_K_per_cm3": 2.8e+20, "conduction_bottom_at": "zone-boundary point k = (0, 0.5, 0)", "distance_to_the_next_conduction_band_eV": 0.26, "hole_mass_mₑ": 20, "hole_masses_by_direction_mₑ": {"at 19° from [110]": 10, "at 22° from [1−11]": 29, "at 4° from [1−1−1]": 49}, "hole_mass_within_layers_mₑ": 22, "hole_density_of_states_mass_mₑ": 13, "effective_density_of_valence_states_at_300_K_per_cm3": 1.2e+21, "valence_top_at": "Γ", "distance_to_the_next_valence_band_eV": 0.0}, "ground_state": {"method": "r²SCAN+rVV10", "program": "dft", "energy_above_hull_meV_per_atom": 116, "magnetic_order": "none"}, "notes_on_the_results": {"notes": ["Electrons, whose edge lies at the zone-boundary point k = (0, 0.5, 0): 3.13 mₑ along [1−10], 6.04 at 26° from [110] and 1500 normal to the ab plane, with a harmonic mean of 6.18. Within the layers the mass runs from 4.50 mₑ at 6° from a to 45.5 at 5° from c, with a harmonic mean of 8.18. Their density-of-states mass, with all bands and valleys, is 5.00 mₑ. At the edge's own wavevector, the next band lies 0.51 eV higher. Among the states within 0.1 eV of the edge, that vertical distance falls to about 0.26 eV.", "The remaining notes are on the crystal's structure and ground state.", "Its volume ends 9% smaller than in the measured structure from which it began. The calculation leaves out thermal and zero-point expansion."], "on_the_method": {"known_error": "We have no test on bands as narrow as its electrons' and holes', whose masses depend strongly on the functional, and whose real carriers often hop as small polarons."}}, "run_times": {"this_property": ["r²SCAN+rVV10 single point with band energies, 4 runs (68 atoms, 24 k-points): from 25 s (bands at 58 k-points) to 73 s (bands at 320 k-points) on 16 vCPUs (AMD EPYC), summing to 3.6 min.", "BoltzTraP2, band interpolation and Boltzmann transport (68 atoms, 13 bands, 264 irreducible k-points): 3 s on 4 vCPUs (AMD EPYC).", "Together these used 58 vCPU-minutes."]}}